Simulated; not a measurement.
{"formula": "YCr6S8", "space_group": "R-3", "property": "relaxed structure and formation energy", "method": {"name": "r²SCAN", "program": "dft", "known_error": "On magnetic metals in our tests, it missed measured formation enthalpies by 0.08 eV per atom and volumes by 2% on average. Its competing phases and elements may have used any of our builds. Put on one zero, their energies agreed within 0.13 meV per atom in nine of ten, but about one magnetic run in fifty ended in another state."}, "notes": ["A learned potential took the relaxation's first steps, and DFT finished it. No distortion of lower symmetry was looked for, except any that an order of spins or orbitals brings, so the crystal may be unstable against one.", "The hull is built from a list of measured and predicted phases of these elements, in the same method. Most of those were relaxed by a learned potential and then loosely by DFT, which in a few left the potential's cell as it was.", "In our tests the cohesive energies of 22 transition metals missed by 0.4 eV per atom on average, and a compound carries its elements' errors in proportion.", "A label such as S1 counts that element's sites, in the structure's order.", "Our list of phases has no other structure of this formula, so none was compared.", "r²SCAN can give a metal moments that are too large, or that the real one lacks, and can choose the wrong order.", "r²SCAN's large moments on Cr made several metals' volumes over 5% too large in our tests.", "r²SCAN puts the magnetic metals Cr, Fe and Co too low in energy beside many of their compounds, so this crystal's energy above the hull may be too high."], "caution": "Some of these results are doubtful; see the notes after them.", "values": {"formation_energy_eV_per_atom": -1.097, "energy_above_hull_meV_per_atom": 79, "cohesive_energy_eV_per_atom": 4.34, "band_gap_eV": 0.0, "states_at_fermi_level_per_eV_per_atom": 0.17, "unenhanced_sommerfeld_coefficient_mJ_per_K2_per_mol_of_atoms": 0.39, "density_g_per_cm3": 4.07, "volume_Å3_per_atom": 17.86, "magnetic_order": "antiferromagnetic", "kind_of_order_is_decided_in_this_method": true, "net_moment_μB_per_formula_unit": 0.0, "dimensions_of_bonding": 3, "is_polar": false, "nearest_neighbours_Å": {"Cr–S": 2.35, "Y–S": 2.73}, "neighbours": {"Y": "8 S (2 at 2.73 and 6 at 3.05 Å) [YS₈ cube]", "Cr": "5 S at 2.35 to 2.46 Å and 5 Cr (1 at 2.89, 2 at 2.90 and 2 at 2.93 Å) [CrS₅ square pyramid]", "S1": "3 Cr at 2.35 Å and 1 Y at 2.73 Å", "S2": "4 Cr at 2.38 to 2.46 Å and 1 Y at 3.05 Å"}, "lowest_mixture_of_other_formulas": [{"formula": "Cr5S6", "space_group": "P-31c", "share_of_atoms": 0.794, "formation_energy_eV_per_atom": -0.976, "structure_is_from": "the Materials Project"}, {"formula": "Y2S3", "space_group": "Ia-3", "share_of_atoms": 0.167, "formation_energy_eV_per_atom": -2.408, "structure_is_by_analogy": true}, {"formula": "Cr", "share_of_atoms": 0.039}], "energy_above_that_mixture_meV_per_atom": 79}, "structure": {"cell": {"a": 9.122, "c": 11.152}, "sites": [["Y", "3a", 0, 0, 0], ["Cr", "18f", 0.0236, 0.1942, 0.3919], ["S", "6c", 0, 0, 0.2446], ["S", "18f", 0.0102, 0.3912, 0.2512]], "relaxed_in": "r²SCAN", "before_relaxation": {"source": "a guess, made by putting other elements into another crystal's structure, and relaxing or resizing it with learned potentials", "space_group": "R-3", "cell": {"a": 8.709, "c": 10.942}, "sites": [["Y", "3a", 0, 0, 0], ["Cr", "18f", 0.0135, 0.1749, 0.3997], ["S", "6c", 0, 0, 0.2447], ["S", "18f", 0.0068, 0.3763, 0.2501]]}}, "notes_on_the_results": {"notes": ["The states at the Fermi level are averaged over about 0.1 eV. Its bands overlap so little that this average may be what gives it most of them, so they and the Sommerfeld coefficient are only rough.", "Through its 8 S, Y shares edges with 6 Cr, and corners with 18 Cr. Through its 5 S, Cr shares edges with 1 Y and 5 Cr, and corners with 3 Y and 4 Cr (Cr–S–Cr 124 to 132°).", "The formation energy is relative to hcp Y (ferromagnetic in r²SCAN, unlike the real metal; the moments lower that metal by about 40 meV per Y atom), antiferromagnetic bcc Cr and orthorhombic S₈.", "The Y₂S₃ in the mixture lies 9 meV per atom below a measured form, which is in space group P2_1/m (COD 4030479).", "A non-collinear magnetic order, of which none was calculated, is likely to be lower.", "In its magnetic order, a distortion strains the crystal by up to 1.3% and shifts atoms by up to 0.07 Å, which is averaged out in the structure that is given. Before that averaging, 2/3 of Cr has 5 S at 2.35 to 2.47 Å and 1/3 has 5 S at 2.35 to 2.47 Å.", "Any gap is under 0.05 eV, as the valence and conduction bands touch or nearly do.", "Its bands, in r²SCAN, touch or overlap only slightly, and that functional can close a real gap."]}, "run_times": {"relaxation_and_ground_state": ["The learned potential PET-OMat, first guess at the structure, which DFT may not use (15 atoms): 8 s on 4 vCPUs (Intel Xeon).", "r²SCAN single point, 3 runs (15 atoms): from 9 s (32 k-points, spin-polarised) to 21 s (54 k-points, spin-polarised) on 4 vCPUs (AMD EPYC), summing to 42 s.", "r²SCAN single point, 32 runs: from 6 s (15 atoms, 256 k-points, light settings) to 2.0 min (30 atoms, 180 k-points, spin-polarised) on 16 vCPUs (AMD EPYC), summing to 19 min.", "r²SCAN relaxation, 15 runs: from 11 s (15 atoms, 196 k-points, 6 steps) to 97 s (30 atoms, 4×4×4 k-mesh, spin-polarised, 7 steps) on 16 vCPUs (AMD EPYC), summing to 12 min.", "r²SCAN single point, 3 runs (spin-polarised, light settings): from 3.6 min (30 atoms, 128 k-points) to 7.7 min (15 atoms, 196 k-points) on 16 vCPUs (AMD EPYC), summing to 18 min.", "r²SCAN relaxation, with its SCF unconverged (30 atoms, 98 k-points, spin-polarised, 2 steps): 3.9 min on 16 vCPUs (AMD EPYC).", "r²SCAN relaxation (30 atoms, 98 k-points, spin-polarised, 13 steps): 41 min on 32 vCPUs (AMD EPYC).", "r²SCAN single point with band energies, 3 runs (30 atoms, 6×6×6 k-mesh, spin-polarised): from 2.1 min (bands at 30 k-points) to 3.7 min (bands at 259 k-points) on 16 vCPUs (AMD EPYC), summing to 8.1 min.", "Together these used 39 vCPU-hours."]}}